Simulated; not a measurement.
{"formula": "BiAl2Se4", "space_group": "P4/nnc", "property": "point defect", "of": {"defect": "N on Se's site"}, "method": {"name": "r²SCAN+rVV10 supercell at one k-point, searched from several starting structures in PBEsol, corrected for its size, and set against HSE06's band edges", "program": "VASP 6.6.1, with our DFT code for the band edges and the permittivity, and pydefect 0.10.1 for the correction", "known_error": "Twenty-four acceptors' levels were 0.26 eV from measured ones on average, and mostly too deep; formation energies were 0.5 eV off for Schottky and Frenkel pairs, nearly all in halides, and a like calculation of neutral oxygen vacancies was 0.8 eV off."}, "notes": ["Charges from +1 to −1 were calculated, in a supercell of 56 atoms whose images lie 11.0 Å apart. There, at one mean-value k-point, away from Γ, VASP relaxed seven defect structures with PBEsol, and then, with r²SCAN+rVV10, the best at each charge that the defect held. A relaxation stops, often at its first step in the second functional, once it is predicted to gain under 4 meV more in the first or 8 meV in the second, and that gain is counted. One that runs out of steps may have up to 50 meV left. The size correction (after Kumagai and Oba) uses a static permittivity of 8.7 to 17.3 by axis.", "N₂ is taken as no richer than at 1000 K and 1 bar, and all else is at 0 K.", "Only the nearest neighbours are listed, so longer bonds may be left out. In such a compound of Bi, HSE06's gap may be too wide as well as too narrow, and the levels' depths err with it. The edges' error also passes into the formation energies of charged states, and of those with a shallow or localised carrier.", "The remaining notes are on the crystal's structure and ground state.", "Without spin–orbit coupling, the gap in r²SCAN+rVV10 of a compound of Pb, Bi or Po can be far wider than the real one, as it is in PbTe and Bi₂Te₃.", "With spin–orbit coupling a gap in r²SCAN+rVV10 is usually too narrow, so it needn't be nearer the real one than the gap without."], "caution": "Some of these results are doubtful; see the notes after them.", "values": {"host_band_gap_eV": 3.02, "stable_charges": [1, -1], "further_charges_may_be_stable": true, "transition_levels": [{"charges": "+1/-1", "above_valence_band_eV": 0.66, "below_conduction_band_eV": 2.36}], "formation_energy_with_fermi_level_at_valence_band_top_eV": {"+1": 2.33, "-1": 3.65}, "formation_energy_with_fermi_level_in_mid_gap_eV": 2.14, "growth_for_these_energies": {"favours_the_defect": "most", "chemical_potentials_from_elements_at_0_K_eV": {"N": -1.15, "Se": -0.19}, "in_equilibrium_with": ["solid Bi₂Se₃ from the Materials Project", "solid Al₂Se₃ (structure by analogy)", "solid AlN from the Materials Project"]}}, "structure": {"origin_choice": 2, "cell": {"a": 7.793, "c": 12.445}, "sites": [["Bi", "4e", 0.25, 0.25, 0.1235], ["Al", "4c", 0.25, 0.75, 0.75], ["Al", "4d", 0.25, 0.75, 0], ["Se", "16k", 0.0785, 0.5893, 0.1253]], "relaxed_in": "r²SCAN+rVV10", "starting_structure": "a calculated one from the Materials Project"}, "ground_state": {"method": "r²SCAN+rVV10", "program": "our DFT code", "energy_above_hull_meV_per_atom": 0, "magnetic_order": "none"}, "notes_on_the_results": {"notes": ["Aligned by the mean electrostatic potential, HSE06's valence-band top lies 0.23 eV below r²SCAN+rVV10's, and its conduction-band bottom 0.13 eV above r²SCAN+rVV10's, whose gap is 2.66 eV with the supercell's settings. These values leave out spin–orbit coupling, which narrows the ground state's gap by 0.87 eV. Unless it is said below, a deep level stays put while those edges move, so its depth changes by that edge's shift.", "The level (+1/−1) takes more than one electron at once, but there the charge 0 lies 0.04 eV higher with its hole self-trapped (and its self-interaction taken out), so near that a negative U isn't shown.", "At a charge of −1, it has 2 Al at 1.82 Å, where Se had 2 Al at 2.40 Å, and lies 0.8 Å off the site. At a charge of +1, it has 2 Al at 1.84 Å and 1 Bi at 2.14 Å, where Se had 2 Al at 2.40 Å, and lies 0.7 Å off the site, and 2 Bi atoms have moved 1.0 to 1.2 Å off their sites.", "The following capture's numbers are only for information, and aren't settled, since one of its two states is never stable. At a charge of 0 the defect can capture an electron from the conduction-band bottom, which frees 2.40 eV. The atoms then move, by 9.4 amu^½ Å in mass-weighted distance, and give 0.55 eV to phonons, so the emission peaks at 1.86 eV. Of that relaxation, 0.13 eV is the correction for the cell's size, mostly for the ions' polarisation beyond it. The motion and its forces are only those within the cell. By the forces that set off that motion, the phonons' mean energy is 19 meV, and so the Huang–Rhys factor is 29. That makes the band 0.24 eV wide at half its height in the cold, and 0.41 eV at 300 K. The two states' parabolas cross 1.6 eV up, which is the classical barrier to capture without light. Any error in HSE06's gap passes into these energies. This capture is at the level (0/−1), 0.62 eV above the valence-band top and 2.40 eV below the conduction-band bottom. That isn't among the levels above, since the state at a charge of 0 misses being stable by 0.04 eV where it comes nearest. In that state the hole traps itself. It is shared by two Bi that were already bonded, and hold 32% and 19% of its orbital. Their bond lengthens from 3.17 to 3.22 Å. The first Bi's 4 bonds to Se, of 2.91 to 2.99 Å, shorten by between 0.02 and 0.05 Å.", "At a charge of +1 at least one starting structure didn't settle, or rearranged the whole cell, and is left out.", "With the Fermi level at the valence-band top, the formation energy is 3.03 eV at a charge of 0. By these runs that charge is never stable.", "The remaining notes are on the crystal's structure and ground state.", "The ground state's band edges weren't searched for again with spin–orbit coupling, so its gap with that may be too wide."]}, "run_times": {"this_property": ["Our DFT code, r²SCAN single point (28 atoms, 18 k-points): 23 s on 4 vCPUs (AMD EPYC).", "Our DFT code, r²SCAN single point (28 atoms, 75 k-points): 14 s on 16 vCPUs (AMD EPYC).", "Our DFT code, r²SCAN single point with band energies, 6 runs (28 atoms, 18 k-points): from 11 s (bands at 8 k-points) to 19 s (bands at 30 k-points) on 16 vCPUs (AMD EPYC), summing to 1.7 min.", "Our DFT code, r²SCAN single point with band energies (28 atoms, 32 k-points, bands at 4 k-points): 33 s on 4 vCPUs (AMD EPYC).", "Our DFT code, HSE06 single point with band energies (28 atoms, 18 k-points, bands at 5 k-points): 3.6 min on 32 vCPUs (AMD EPYC).", "Our DFT code, r²SCAN DFPT Γ-point phonons, permittivity and Born charges with their ground state (28 atoms, 36 k-points, further k-points of its own for the field's response): 2.7 min on 16 vCPUs (AMD EPYC).", "pydefect, finite-size charge corrections, 33 runs: 2 to 5 s each on 4 vCPUs, summing to 1.8 min.", "Its runs, timed or not, include those on the perfect crystal, and any on an element, but not those behind its hull of competing phases."]}}